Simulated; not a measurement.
{"formula": "KAgPuCl6", "space_group": "P-31c", "property": "effective masses", "method": {"name": "r²SCAN+rVV10 without spin–orbit coupling or phonons, as the bare bands' conductivity masses, averaged over each edge's carriers at 300 K", "program": "The DFT code and BoltzTraP2 26.3.1"}, "notes": ["A carrier's mass is the harmonic mean over directions.", "The distance to the next band is the least at one k-point, among the states within 0.1 eV of the edge.", "The masses are averaged over magnetic domains.", "The moments are held in their order, which a real crystal may have lost at 300 K. Another order, even of nearly the same energy, can halve or double a heavy mass.", "Values are capped at 50 mₑ. A heavier mass is only rough, and the interpolation's noise can make it far too light.", "In reality an actinide's 5f bands are much changed by spin–orbit coupling and by correlation, which are left out, so the figures for any edge that is made of them are only a rough guide.", "The remaining notes are on the crystal's structure and ground state.", "A partly filled 5f shell has several states in r²SCAN, and a calculation can end in one that is up to 0.1 eV per atom above the lowest, with another gap and another ranking of the magnetic orders.", "r²SCAN puts the filled 5f levels of plutonium too high and the empty ones too low, so the real gap may be much wider than r²SCAN's, as it was by 1.5 to 2 eV in our tests of three dioxides.", "r²SCAN+rVV10 can choose the wrong magnetic order, or give one to a crystal that really has none."], "caution": "Some of these results are doubtful; see the notes after them.", "structure": {"cell": {"a": 6.869, "c": 13.228}, "sites": [["K", "2b", 0, 0, 0], ["Ag", "2c", "1/3", "2/3", 0.25], ["Pu", "2d", "2/3", "1/3", 0.25], ["Cl", "12i", 0.0132, 0.3682, 0.6355]], "relaxed_in": "r²SCAN+rVV10", "starting_structure": "a calculated one from the Alexandria database"}, "values": {"electron_mass_mₑ": "over 50", "electron_masses_by_direction_mₑ": {"in the ab plane": "over 50", "along c": "over 50"}, "electron_density_of_states_mass_mₑ": 20, "effective_density_of_conduction_states_at_300_K_per_cm3": 2.2e+21, "distance_to_the_next_conduction_band_of_its_spin_eV": 0.0, "hole_mass_mₑ": 28, "hole_masses_by_direction_mₑ": {"in the ab plane": 19, "along c": "over 50"}, "hole_density_of_states_mass_mₑ": 20, "effective_density_of_valence_states_at_300_K_per_cm3": 2.3e+21, "distance_to_the_next_valence_band_of_its_spin_eV": 0.0}, "ground_state": {"method": "r²SCAN+rVV10", "program": "dft", "energy_above_hull_meV_per_atom": 25, "magnetic_order": "antiferromagnetic", "kind_of_order_is_decided_in_this_method": false}, "notes_on_the_results": {"notes": ["Electrons: 230 mₑ in the ab plane and 110 along c, with a harmonic mean of 170. Their density-of-states mass, with all bands and valleys, is 19.9 mₑ. At the edge's own wavevector, the next band of its spin lies 0.02 eV higher. Among the states within 0.1 eV of the edge, that vertical distance falls to zero.", "Holes: 19.1 mₑ in the ab plane and 270 along c, with a harmonic mean of 27.7. Their density-of-states mass, with all bands and valleys, is 20.4 mₑ. Three bands of one spin meet at the edge, to within 5 meV.", "The gap of these bands, 0.69 eV, is well under HSE06's, 1.90, so their edges may be other states than the real ones, or have other shapes.", "The magnetic cell is twice as large as the crystal's primitive cell. That folds the bands, so the next band can be the same one, brought from another wavevector.", "The interpolation failed our checks on a uniform k-mesh of 54 points, so these masses are from one of 360, with any finer points near the band edges.", "The remaining notes are on the crystal's structure and ground state.", "The ground state's moments on plutonium are the spins alone, without the orbital moments that spin–orbit coupling brings. The real moments on plutonium, and their order, may be quite different, or they may vanish.", "In its magnetic order, a distortion strains the crystal by up to 1.1% and shifts atoms by up to 0.04 Å, which is averaged out in the structure that is given.", "The ground state's band edges weren't searched for again with spin–orbit coupling, so its gap with that may be too wide.", "Its orders lie further apart than couplings of spins could put them, mostly by their fillings of the 5f orbitals, so the order is in doubt."], "on_the_method": {"known_error": "We have no test on magnets or on bands as narrow as its electrons' and holes', whose masses depend strongly on the functional, and whose real carriers often hop as small polarons."}}, "run_times": {"this_property": ["r²SCAN+rVV10 single point with band energies, 25 runs (36 atoms, 45 k-points, spin-polarised): from 2.5 min (bands at 1 k-point) to 18 min (bands at 160 k-points) on 16 vCPUs, summing to 3.3 h.", "BoltzTraP2, band interpolation and Boltzmann transport, 3 runs (36 atoms, 28 bands): from 4 s (37 irreducible k-points) to 13 s (871 irreducible k-points) on 4 vCPUs (AMD EPYC), summing to 21 s.", "Together these used 53 vCPU-hours."]}}